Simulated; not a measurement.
{"material": "amorphous SiO₂/largely crystalline HfO₂ with an oxide layer of 75% Sc and 25% Ti", "family": "dipole layers between amorphous silica and largely crystalline hafnia", "design": {"dopant": "Ti", "codopant": "Sc", "share": 75}, "added_cations_1e14_per_cm2": {"Sc": 5.44, "Ti": 1.81}, "method": "Learned potentials made this structure. NEP89 quenched the two films, and PET-MAD relaxed them, and then, with every mass set to 25 u, melted the middle of the stack at 5000 K, held it at 3200 K for 4.5 ps, cooled it to 1400 K in 9 ps and then to 100 K, and relaxed it. r²SCAN at 500 eV (PAW, Γ point, dipole correction) then relaxed it for up to 12 steps, towards 0.12 eV/Å. Atoms tagged 0 stayed where the potentials put them, and those tagged 2 moved as one body. The undoped stacks' and crystalline oxides' values were calculated beforehand in the DFT code, with the same PAW files. A threshold shift is the vacuum step of a blank, which is the same stack with a layer of HfO₂, less this stack's.", "check_against_measurements": "This method missed its check: for six elements, differences between mean shifts were 0.32 V off, where 0.25 was allowed and predicting no change gives 0.44. That supports a large change's direction, and not its size. The other quantities are unchecked. Measured with Sc alone, in other stacks: −0.05 V for a whole film of its oxide, with fixed charge taken out (Adachi et al., ECS Transactions 11(4), 157, 2007). Measured with Ti alone, in other stacks: about +0.25 V for 1 nm of its oxide (Maeng et al., Applied Physics Letters 96, 082905, 2010).", "limits": "There is no silicon channel, gate metal or fixed charge, and the layer was put at the interface by hand. The potentials have no explicit long-range electrostatics. PET-MAD's energies favour large dipoles more than r²SCAN's do, so it probably exaggerates differences between layers. The slab's free faces can set its gap. The melt's height is fixed by an assumed volume for each oxide, which the added thickness mostly repeats.", "note": "This is one small glass. Its step scatters from glass to glass by 0.6 to 1.2 V, depending on the layer, so only the mean of many is a prediction. A state's shares are as the DFT code divides it among the atoms, and another division would give other shares.", "zero_of_the_shifts": "The blank only adds HfO₂ to HfO₂, which should shift nothing, yet its vacuum step lies 0.26 ± 0.05 V from that of the stack with no layer, for an unknown cause. So the zero of these shifts is unsure by about that much, and those from the blank were mostly more negative than the measured ones. This layer's mean shift is negative from the blank and positive from the stack with no layer, so the calculation doesn't show which way it moves a threshold.", "threshold_shift_of_all_cells_V": {"mean": -0.134, "standard_error": 0.06, "cells": 128, "mean_from_the_stack_with_no_layer": 0.131}, "r2SCAN": {"vacuum_step_hafnia_less_silica_eV": -0.356, "slab_gap_eV": 2.771, "highest_filled_state_shares": {"O": 0.95, "Si": 0.0, "Hf": 0.05, "Sc": 0.0, "Ti": 0.0}, "lowest_empty_state_shares": {"O": 0.22, "Si": 0.01, "Hf": 0.03, "Sc": 0.02, "Ti": 0.72}, "threshold_shift_V": -0.934, "largest_force_left_eV_per_angstrom": 0.085, "dopants": {"Sc": {"effective_coordination_number": 5.38, "oxygen_bond_angstrom": 2.109, "share_of_its_oxygens_on_Si": 0.14, "share_of_its_oxygens_on_Hf": 0.89}, "Ti": {"effective_coordination_number": 4.51, "oxygen_bond_angstrom": 1.888, "share_of_its_oxygens_on_Si": 0.2, "share_of_its_oxygens_on_Hf": 0.9}}, "Si_O_Si_bridges": 44, "oxygens_on_one_Si": 8, "O_O_bonds": 0}, "structure_from_the_learned_potentials": {"cell_angstrom": [10.5, 10.5, 29.0], "elements": "O Si O Si O O O Si Si Si Si O O O O O O O Si O O O O O O O O Si Si O O O Si Si Si Si O O O O O Si O Si Si O O Si O O O Si Si Si O O Si O O O O O O O O O O Si Si O O Si O O O Hf Hf O O O O Hf Hf O O Hf O O O Hf Hf O Hf O O O O O O Hf Hf Hf O Hf Hf O O O O O O O O O Hf Hf Hf O O O O Hf Hf O O O Hf O O Hf O Hf Hf O Hf O O O O Hf O O O O O O Sc Ti Sc O Sc O O O Sc O O O O Ti O Sc O Sc O", "tags": "000111001000100001110011001000101100001100001110000111111100111110111110122111221122221221111121112222111211111111122221222222111121212122122222111111111111111111111", "positions_angstrom": [[5.39, 8.342, 5.926], [2.246, 3.444, 6.01], [2.34, 6.485, 7.994], [3.563, 8.773, 11.112], [9.255, 5.176, 10.847], [7.876, 6.622, 13.59], [1.194, 2.421, 5.292], [0.856, 8.887, 6.508], [7.988, 4.423, 10.163], [4.861, 2.137, 6.624], [2.404, 6.354, 6.365], [0.125, 1.775, 7.617], [9.596, 9.315, 10.475], [1.341, 10.381, 6.071], [5.27, 7.155, 8.241], [6.27, 3.005, 6.636], [5.158, 4.375, 8.485], [3.45, 3.7, 10.266], [1.868, 0.968, 11.138], [5.489, 5.782, 13.111], [3.773, 2.955, 5.717], [7.704, 4.504, 8.52], [5.23, 7.721, 15.09], [3.44, 4.231, 12.977], [3.962, 6.274, 5.996], [1.108, 8.76, 8.106], [2.535, 7.954, 10.18], [6.443, 4.4, 7.489], [5.823, 9.786, 6.54], [7.312, 9.922, 5.951], [7.433, 0.324, 10.396], [1.628, 7.661, 5.77], [3.856, 3.611, 14.462], [7.025, 1.788, 10.934], [0.986, 2.712, 8.597], [5.941, 8.342, 9.097], [6.418, 5.698, 6.497], [5.719, 9.681, 8.168], [3.023, 10.326, 11.089], [8.91, 9.918, 13.05], [4.353, 1.982, 8.176], [0.433, 1.247, 6.114], [5.031, 0.62, 6.066], [8.786, 10.09, 6.503], [10.082, 9.627, 11.988], [5.055, 8.59, 10.456], [3.565, 8.164, 12.628], [1.553, 7.498, 9.007], [9.752, 8.802, 6.24], [9.444, 0.815, 5.652], [1.853, 4.984, 5.675], [2.644, 3.715, 11.669], [0.261, 5.117, 10.31], [7.014, 5.465, 12.789], [0.516, 0.455, 11.855], [2.322, 2.194, 12.089], [6.857, 2.665, 13.925], [5.641, 2.345, 10.329], [0.121, 3.906, 9.244], [8.699, 10.322, 8.119], [7.508, 8.312, 9.436], [6.894, 5.11, 11.18], [7.616, 4.128, 13.616], [0.421, 6.584, 9.675], [1.574, 1.668, 9.701], [2.088, 3.343, 7.609], [1.377, 4.704, 11.409], [8.325, 9.734, 9.579], [4.619, 3.096, 9.33], [8.166, 2.839, 10.479], [7.626, 1.75, 15.01], [5.295, 6.881, 6.64], [8.467, 6.071, 19.165], [7.844, 0.62, 23.704], [7.516, 9.37, 21.89], [4.496, 5.69, 19.384], [7.171, 0.651, 16.951], [0.918, 7.654, 20.001], [10.285, 0.625, 23.653], [4.988, 9.376, 21.694], [2.99, 5.874, 17.884], [1.832, 5.776, 16.105], [1.154, 4.12, 22.179], [2.593, 4.119, 23.706], [5.034, 7.624, 23.652], [8.99, 5.87, 23.279], [1.172, 4.173, 20.047], [7.844, 4.12, 23.708], [2.267, 2.37, 21.891], [2.051, 2.373, 19.387], [3.986, 6.657, 13.928], [0.158, 1.897, 15.064], [7.52, 4.387, 18.341], [3.64, 1.114, 19.275], [2.594, 0.619, 23.705], [0.988, 0.7, 20.05], [3.688, 4.998, 15.332], [6.466, 2.367, 17.93], [7.516, 2.371, 21.892], [3.739, 5.869, 23.28], [3.74, 9.368, 23.279], [6.404, 4.121, 22.18], [3.162, 10.29, 15.119], [9.997, 8.512, 16.676], [0.065, 9.449, 19.608], [2.266, 9.37, 21.891], [3.77, 7.601, 19.687], [6.282, 7.803, 20.046], [9.531, 3.918, 18.604], [5.927, 10.097, 15.571], [3.724, 3.731, 19.391], [6.26, 4.105, 20.019], [10.414, 7.224, 15.112], [2.887, 2.519, 15.076], [5.236, 2.298, 19.582], [1.153, 0.62, 22.18], [8.99, 2.37, 23.281], [10.285, 4.125, 23.65], [10.239, 2.377, 21.695], [0.237, 4.622, 15.764], [7.845, 7.62, 23.705], [1.154, 7.62, 22.177], [8.989, 9.37, 23.28], [2.594, 7.618, 23.703], [10.238, 9.379, 21.694], [10.238, 5.879, 21.694], [5.066, 9.356, 19.52], [6.54, 9.519, 18.063], [9.073, 8.759, 18.532], [10.411, 5.654, 19.411], [2.266, 5.869, 21.891], [1.772, 1.084, 15.817], [6.404, 7.62, 22.179], [6.13, 0.558, 20.119], [6.403, 0.619, 22.179], [0.532, 9.741, 15.229], [7.517, 5.869, 21.893], [10.285, 7.625, 23.65], [0.511, 6.652, 17.634], [3.739, 2.369, 23.281], [4.989, 2.376, 21.697], [5.034, 4.124, 23.652], [5.035, 0.622, 23.651], [4.988, 5.879, 21.696], [6.868, 1.815, 12.543], [6.027, 5.86, 18.085], [7.186, 8.291, 14.899], [1.248, 8.083, 14.189], [9.91, 2.973, 16.81], [8.436, 9.615, 15.838], [9.321, 0.506, 14.667], [3.94, 9.242, 17.726], [1.02, 9.367, 17.834], [0.565, 8.461, 12.557], [8.937, 5.574, 15.216], [8.124, 7.175, 16.345], [8.141, 4.239, 16.428], [1.388, 2.18, 17.518], [9.028, 1.198, 17.232], [4.328, 9.246, 15.926], [5.365, 3.039, 14.409], [2.433, 7.827, 18.219], [2.619, 7.739, 15.838], [7.352, 7.576, 18.375], [1.93, 6.366, 13.955]]}, "structure_after_r2SCAN": {"cell_angstrom": [10.5, 10.5, 29.0], "elements": "O Si O Si O O O Si Si Si Si O O O O O O O Si O O O O O O O O Si Si O O O Si Si Si Si O O O O O Si O Si Si O O Si O O O Si Si Si O O Si O O O O O O O O O O Si Si O O Si O O O Hf Hf O O O O Hf Hf O O Hf O O O Hf Hf O Hf O O O O O O Hf Hf Hf O Hf Hf O O O O O O O O O Hf Hf Hf O O O O Hf Hf O O O Hf O O Hf O Hf Hf O Hf O O O O Hf O O O O O O Sc Ti Sc O Sc O O O Sc O O O O Ti O Sc O Sc O", "tags": "000111001000100001110011001000101100001100001110000111111100111110111110122111221122221221111121112222111211111111122221222222111121212122122222111111111111111111111", "positions_angstrom": [[5.39, 8.342, 5.926], [2.246, 3.444, 6.01], [2.34, 6.485, 7.994], [3.544, 8.854, 11.058], [9.298, 5.154, 10.87], [8.038, 6.837, 13.206], [1.194, 2.421, 5.292], [0.856, 8.887, 6.508], [8.026, 4.458, 10.125], [4.861, 2.137, 6.624], [2.404, 6.354, 6.365], [0.125, 1.775, 7.617], [9.665, 9.305, 10.309], [1.341, 10.381, 6.071], [5.27, 7.155, 8.241], [6.27, 3.005, 6.636], [5.158, 4.375, 8.485], [3.417, 3.605, 10.247], [1.758, 0.996, 11.163], [5.599, 5.957, 12.95], [3.773, 2.955, 5.717], [7.704, 4.504, 8.52], [5.604, 8.2, 14.73], [3.646, 4.096, 12.892], [3.962, 6.274, 5.996], [1.108, 8.76, 8.106], [2.587, 7.963, 10.126], [6.443, 4.4, 7.489], [5.823, 9.786, 6.54], [7.312, 9.922, 5.951], [7.471, 0.334, 10.399], [1.628, 7.661, 5.77], [4.104, 3.721, 14.434], [7.067, 1.813, 10.914], [0.986, 2.712, 8.597], [5.941, 8.342, 9.097], [6.418, 5.698, 6.497], [5.719, 9.681, 8.168], [2.915, 10.371, 11.041], [8.888, 9.669, 12.88], [4.353, 1.982, 8.176], [0.433, 1.247, 6.114], [5.031, 0.62, 6.066], [8.786, 10.09, 6.503], [10.102, 9.481, 11.837], [5.054, 8.658, 10.45], [3.522, 8.359, 12.609], [1.553, 7.498, 9.007], [9.752, 8.802, 6.24], [9.444, 0.815, 5.652], [1.853, 4.984, 5.675], [2.678, 3.692, 11.694], [0.302, 5.106, 10.328], [7.114, 5.668, 12.548], [0.372, 0.462, 11.899], [2.169, 2.216, 12.122], [7.101, 2.893, 13.782], [5.669, 2.348, 10.326], [0.121, 3.906, 9.244], [8.699, 10.322, 8.119], [7.501, 8.314, 9.449], [6.898, 5.284, 10.954], [7.757, 4.306, 13.248], [0.438, 6.574, 9.682], [1.487, 1.651, 9.714], [2.088, 3.343, 7.609], [1.432, 4.715, 11.417], [8.316, 9.735, 9.555], [4.632, 3.087, 9.333], [8.188, 2.874, 10.451], [8.15, 2.16, 14.784], [5.295, 6.881, 6.64], [8.687, 6.565, 18.667], [8.11, 1.156, 23.184], [7.782, 9.906, 21.37], [4.753, 6.188, 18.915], [7.552, 1.1, 16.63], [1.169, 8.27, 19.466], [10.551, 1.161, 23.133], [5.253, 9.912, 21.174], [3.179, 6.331, 17.547], [1.965, 6.058, 15.793], [1.42, 4.656, 21.659], [2.859, 4.655, 23.185], [5.3, 8.161, 23.132], [9.256, 6.406, 22.759], [1.426, 4.692, 19.538], [8.11, 4.656, 23.188], [2.533, 2.906, 21.371], [2.35, 2.881, 18.979], [4.277, 6.899, 13.966], [0.453, 1.99, 14.909], [7.754, 4.879, 17.856], [3.942, 1.579, 18.814], [2.86, 1.155, 23.185], [1.297, 1.187, 19.571], [3.932, 5.188, 15.175], [6.742, 2.866, 17.429], [7.782, 2.907, 21.372], [4.004, 6.405, 22.76], [4.005, 9.904, 22.759], [6.67, 4.658, 21.66], [3.426, 10.564, 14.668], [10.256, 8.849, 16.176], [0.254, 10.039, 19.067], [2.532, 9.906, 21.371], [4.048, 8.134, 19.172], [6.542, 8.339, 19.548], [9.739, 4.411, 18.181], [6.293, 10.644, 15.044], [4.003, 4.215, 18.906], [6.502, 4.626, 19.52], [10.812, 7.42, 14.771], [3.214, 2.633, 15.152], [5.519, 2.799, 19.066], [1.419, 1.156, 21.66], [9.256, 2.907, 22.761], [10.551, 4.661, 23.129], [10.505, 2.913, 21.175], [0.449, 4.855, 15.431], [8.111, 8.156, 23.184], [1.42, 8.156, 21.657], [9.255, 9.906, 22.76], [2.86, 8.155, 23.183], [10.504, 9.915, 21.173], [10.504, 6.415, 21.174], [5.281, 9.896, 19.015], [6.702, 9.93, 17.5], [9.333, 9.168, 18.012], [10.612, 6.148, 18.969], [2.532, 6.405, 21.37], [2.015, 1.118, 15.725], [6.67, 8.156, 21.659], [6.446, 1.062, 19.574], [6.669, 1.156, 21.658], [0.835, 9.906, 14.645], [7.783, 6.405, 21.373], [10.551, 8.161, 23.13], [0.74, 7.106, 17.215], [4.005, 2.905, 22.761], [5.255, 2.912, 21.176], [5.3, 4.66, 23.132], [5.301, 1.158, 23.131], [5.254, 6.415, 21.175], [7.001, 1.84, 12.526], [6.245, 6.365, 17.577], [7.543, 8.829, 14.373], [1.678, 8.278, 13.781], [10.165, 3.237, 16.522], [8.817, 10.164, 15.445], [9.695, 0.795, 14.051], [4.095, 9.834, 17.241], [1.261, 9.98, 17.231], [0.713, 8.4, 12.218], [9.214, 5.954, 14.804], [8.45, 7.672, 15.814], [8.341, 4.691, 15.972], [1.563, 2.578, 17.212], [9.287, 1.562, 17.329], [4.757, 9.772, 15.502], [5.657, 3.234, 14.395], [2.68, 8.305, 17.75], [2.959, 7.999, 15.461], [7.568, 8.049, 17.881], [2.258, 6.472, 13.715]]}, "run_times": ["melt and quench of 2 cells with the learned potential PET-MAD, 64 runs (165 atoms): 2,443 to 5,454 s each on 4 vCPUs (AMD EPYC, Intel Xeon).", "r²SCAN relaxation, 128 runs (165 atoms): 82 to 1,142 s each on 16 vCPUs (AMD EPYC, Intel Xeon).", "HSE06 single point, 4 runs (165 atoms): 401 to 666 s each on 16 vCPUs (AMD EPYC)."]}